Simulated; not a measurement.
{"formula": "ScNiBN", "space_group": "P4/nmm", "property": "orbital make-up of the electronic states", "method": {"name": "r²SCAN, with Löwdin's projections of the states", "program": "our DFT code", "known_error": "In our tests on 61 crystals, our DFT code and VASP agreed within 0.05 eV on a centre and 1 point on a share nine times in ten, but another choice of orbitals often changes a share by 10 to 60% of itself, and typically moves a centre by 0.1 eV, or by 0.3 for an early metal's d and 0.7 for a metal's p."}, "notes": ["Our DFT code projects the states on free atoms' orbitals, made orthogonal by Löwdin's method, and our own script averages over energy, so counts and shares are approximate.", "A shell's centre is the mean energy of the middle 80% of its filled states, over all its element's atoms, and its marks are the means around their 10% and 90% points. Its count includes its share of the bonds, so a formally empty shell has one too.", "What a shell has below the lowest energy that is counted, as in the 2s bands of N, O and F, is left out, so its count can be short.", "Energies are from the Fermi level, and states are counted down to −12 eV. A shell may have gaps between its marks, so its centre is a mean and needn't be a level. Weight in a distant band can pull a mark far out, and the centre too.", "Densities of states are of both spins, and are converged to about 5%, except beside narrow peaks and in dips. Those at the Fermi level are averaged over about 0.1 eV, so beside a steep edge they take in its tail.", "The rest of the states lies in shells that aren't named, such as most elements' outer s, or in no orbital, as between the atoms. Most metals' empty p shells aren't projected on, so their neighbours' counts and shares take in part of that weight.", "The d shell of Sc is wide enough to take in part of the neighbours' states, so its weight in the filled states and at the Fermi level can be too high."], "values": {"filled_shells": {"Sc 3d": {"electrons_per_atom": 1.6, "centre_eV": -3.87, "lower_mark_eV": -7.5, "upper_mark_eV": -0.4}, "Ni 3d": {"electrons_per_atom": 8.7, "centre_eV": -2.69, "lower_mark_eV": -4.9, "upper_mark_eV": -1.2}, "B 2p": {"electrons_per_atom": 2.3, "centre_eV": -5.04, "lower_mark_eV": -7.6, "upper_mark_eV": -1.4}, "N 2p": {"electrons_per_atom": 4.2, "centre_eV": -5.28, "lower_mark_eV": -7.8, "upper_mark_eV": -2.5}}, "states_at_the_fermi_level_per_eV_per_atom": 0.36, "mean_states_per_eV_per_atom_in_ranges_from_the_fermi_level": {"−1.5 to 0 eV": 0.37, "−0.3 to 0 eV": 0.46, "0 to 0.3 eV": 0.31, "0 to 1.5 eV": 0.33}, "shares_at_the_fermi_level_percent": {"Ni 3d": 35, "Sc 3d": 30, "B 2p": 16, "N 2p": 8, "the rest": 12}, "states_at_the_fermi_level_per_eV_per_atom_of_its_element": {"Sc 3d": 0.43, "Ni 3d": 0.51, "B 2p": 0.23, "N 2p": 0.11}}, "structure": {"origin_choice": 2, "cell": {"a": 3.314, "c": 7.307}, "sites": [["Sc", "2c", 0.25, 0.25, 0.3407], ["Ni", "2a", 0.75, 0.25, 0], ["B", "2c", 0.25, 0.25, 0.8313], ["N", "2c", 0.25, 0.25, 0.6338]], "relaxed_in": "r²SCAN", "starting_structure": "a calculated one, made by putting other elements into a structure from the Materials Project or the Crystallography Open Database and relaxing it with the learned potential PET-OMat"}, "ground_state": {"method": "r²SCAN", "program": "our DFT code", "energy_above_hull_meV_per_atom": 23, "magnetic_order": "none"}, "notes_on_the_results": {"notes": ["Within 1.5 eV of the Fermi level the density of states, per eV and atom and averaged over about 0.1 eV, is highest (0.77) at the lower end of that range. Within 1.5 eV of the Fermi level it is lowest (0.13) at −0.75 eV."]}, "run_times": {"this_property": ["Our DFT code, r²SCAN single point with density of states (8 atoms, 605 k-points, 3,600-point k-mesh for the density of states): 32 s on 4 vCPUs (AMD EPYC)."]}}